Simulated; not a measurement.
{"formula": "NiCr2O4", "space_group": "Cm", "property": "the elastic constants, and the bulk, shear and Young's moduli, in a hybrid", "method": {"name": "small strains in a hybrid, starting from the crystal as relaxed in HSEsol", "program": "dft", "run_in": "HSEsol", "as_run": ["The DFT code strained the relaxed crystal in HSEsol. Its stresses aren't corrected for its coarse k-mesh, since we make no such correction for a magnetic insulator."], "by_quantity": ["bulk modulus: HSEsol, Hill's mean", "elastic constant C₁₁, elastic constant C₁₂, elastic constant C₁₃, elastic constant C₃₃, elastic constant C₄₄, elastic constant C₆₆: HSEsol; in the listed cell's axes, as a mean over any domains of the calculated Imma structure"], "in_general": "The crystal is strained slightly along each independent direction, in the hybrid that relaxed it and its own magnetic order. Each cell's atoms are relaxed on a coarse k-mesh, and r²SCAN's change of stress on a fine one corrects for that, except in a magnetic or correlated insulator, or where a strain nearly closes r²SCAN's gap. The moduli are Hill's means at 0 K. The DFT code relaxes the crystal and each strained cell's atoms, and gives the stresses. Our own scripts combine them and fit the constants."}, "notes": ["The DFT code strained the relaxed crystal in HSEsol. Its stresses aren't corrected for its coarse k-mesh, since we make no such correction for a magnetic insulator."], "structure": {"cell": {"a": 9.917, "b": 5.824, "c": 6.003, "beta": 126.63}, "sites": [["Ni", "2a", 0, 0, 0], ["Ni", "2a", 0.2686, 0, 0.771], ["Cr", "2a", 0.6322, 0, 0.3851], ["Cr", "2a", 0.6353, 0, 0.8883], ["Cr", "4b", 0.3833, 0.2506, 0.3856], ["O", "2a", 0.3876, 0, 0.1735], ["O", "2a", 0.3895, 0, 0.6086], ["O", "2a", 0.8787, 0, 0.5986], ["O", "2a", 0.8801, 0, 0.1646], ["O", "4b", 0.1301, 0.2758, 0.6333], ["O", "4b", 0.1358, 0.2774, 0.1388]], "relaxed_in": "HSEsol", "starting_structure": "a measured one from the Crystallography Open Database"}, "values": {"bulk_modulus_in_GPa": 204, "shear_modulus_in_GPa": 67, "Young's_modulus_in_GPa": 182}, "notes_on_the_results": {"notes": ["Elastic constants in GPa (atoms relaxed under strains of about 1%, x along a and y in the plane of a and b): C₁₁ = 286, C₁₂ = 146, C₁₃ = 165, C₂₂ = 355, C₂₃ = 151, C₃₃ = 345, C₄₄ = 58.2, C₅₅ = 55.5, C₆₆ = 74.6, C₁₅ = −35.7, C₂₅ = −1.5, C₃₅ = −40.0, C₄₆ = 23.2.", "A polycrystal, by Hill's mean: bulk modulus 204 GPa, shear modulus 67.4 GPa, Young's modulus 182 GPa, Poisson's ratio 0.35."]}, "run_times": {"this_calculation": ["HSEsol relaxation in a fixed cell for the elastic constants, 9 runs (28 atoms, 24 k-points, spin-polarised): from 15 min (3 steps) to 88 min (8 steps) on 16 vCPUs, summing to 5.7 h."]}}